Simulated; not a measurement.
{"material": "amorphous SiSnO₄ on 4H-SiC", "family": "amorphous insulators on GaN and silicon carbide", "design": {"channel": "4H-SiC", "host": "Si", "guest": "Sn", "share": 0.5, "nitrogen": 0}, "what": "one periodic stack of amorphous SiSnO₄ and 4H-SiC(0001), with two interfaces", "formula": "Sn18C120H24O84Si138", "method": "Quenched from the melt with the learned potential PET-MAD, and partly relaxed in r²SCAN with the channel's inner planes held. The barriers use this stack's line-up, HSE06 edges for the channel, and dielectric-dependent PBE0 edges for the vibrating glass. The channel is two mirrored halves, whose backs are capped with hydrogen and face each other across a gap.", "check_against_measurements": {"summary": "Barriers for holes were compared with 18 photoemission values from three groups, mostly of simple oxides on GaN. A change of insulator within one group's values was 0.63 eV off, against 1.03 eV for predicting no change, but among the metal oxides alone it was hardly better than predicting no change. Barriers for electrons failed the same check (1.6 eV off, no better than no change), and oxynitrides, the interface's own dipole and the other properties are unchecked.", "properties": {"barrier for holes": {"bar": "missed, with an error in a change of 0.63 eV, where 0.5 was allowed and predicting no change gives 1.03", "least_change_taken_as_resolved": "0.65 eV"}}, "failed": {"barrier for electrons": "an error in a change of 1.63 eV, against a bar of 0.50 and 1.60 for predicting no change"}}, "known_limit": "Against 12 measured cases on GaN and SiC, ten of this method's conduction edges were within about 0.8 eV, as often high as low. MgO's was about 3 eV too low, and that of an oxide of Al and Ti 1.5 eV too high. So a change in the barrier for electrons between insulators was no better than predicting none.", "caveats": ["By our own rule, a cell is partly crystallised if its cations' strongest Bragg peak is over half a perfect crystal's. Glassy ones have 0.15 to 0.4 of it, and some lie between.", "The hybrid's gaps of these glasses can miss those of real films by about 2 eV either way. Silica's is 9.9 eV against a measured 8.9 (Afanas'ev and Stesmans, 2000), and MgO's barriers on GaN are 2.3 eV for holes and 0.1 for electrons, against a measured 1.2 and 2.8 (Supardan and colleagues, 2019)."], "against_photoemission": "This very pair wasn't compared. In the check's SiO₂ on 4H-SiC, the insulator's conduction edge over the channel's valence edge is 0.13 eV above one group's measured value, and the barrier for holes is 0.88 eV above one group's measured value. This design may miss by another amount.", "quench_ps": 13.8, "partly_crystallised": false, "strongest_bragg_peak_of_the_cations": 0.311, "barriers_ev": {"electrons": null, "holes": null}, "r2scan_gap_at_one_k_point_ev": 0.028, "largest_force_left_ev_angstrom": 0.087, "structure_from_learned_potential": {"lattice_angstrom": [[9.228, 5.328, 0.0], [-9.228, 5.328, 0.0], [0.0, 0.0, 47.288]], "sites_fractional": [["Si", 0.0059, 0.5069, 0.58], ["Si", 0.1671, 0.8378, 0.5788], ["Si", 0.0001, 0.0003, 0.5788], ["Si", 0.1583, 0.3303, 0.5775], ["Si", 0.3356, 0.6772, 0.5814], ["Si", 0.3314, 0.1683, 0.5792], ["Si", 0.4906, 0.4978, 0.5825], ["Si", 0.6686, 0.8349, 0.5816], ["Si", 0.4997, 0.0041, 0.578], ["Si", 0.6718, 0.3371, 0.5792], ["Si", 0.8338, 0.6684, 0.5802], ["Si", 0.8271, 0.1664, 0.5791], ["C", 0.1697, 0.672, 0.5661], ["C", 0.3326, 0.0033, 0.5651], ["C", 0.1652, 0.1669, 0.5649], ["C", 0.3294, 0.5034, 0.5674], ["C", 0.5035, 0.8364, 0.5666], ["C", 0.501, 0.3369, 0.5677], ["C", 0.6622, 0.6645, 0.568], ["C", 0.8327, 0.0012, 0.5667], ["C", 0.6651, 0.1694, 0.5647], ["C", 0.8373, 0.5047, 0.5663], ["C", 0.9987, 0.8337, 0.5655], ["C", 0.9943, 0.3349, 0.5657], ["Si", 0.1674, 0.6675, 0.5265], ["Si", 0.333, 0.0006, 0.526], ["Si", 0.1663, 0.1661, 0.5259], ["Si", 0.3333, 0.5014, 0.5271], ["Si", 0.5007, 0.8333, 0.5268], ["Si", 0.5003, 0.3343, 0.5271], ["Si", 0.6652, 0.6658, 0.5274], ["Si", 0.8328, 0.9999, 0.5267], ["Si", 0.6664, 0.1672, 0.5258], ["Si", 0.8344, 0.5011, 0.5266], ["Si", 0.9997, 0.8331, 0.5262], ["Si", 0.9985, 0.3337, 0.5262], ["C", 0.1667, 0.5, 0.5131], ["C", 0.3333, 0.8333, 0.5131], ["C", 0.1667, 1.0, 0.5131], ["C", 0.3333, 0.3333, 0.5131], ["C", 0.5, 0.6667, 0.5131], ["C", 0.5, 0.1667, 0.5131], ["C", 0.6667, 0.5, 0.5131], ["C", 0.8333, 0.8333, 0.5131], ["C", 0.6667, 1.0, 0.5131], ["C", 0.8333, 0.3333, 0.5131], ["C", 0.0, 0.6667, 0.5131], ["C", 0.0, 0.1667, 0.5131], ["Si", 0.1667, 0.5, 0.473], ["Si", 0.3333, 0.8333, 0.473], ["Si", 0.1667, 1.0, 0.473], ["Si", 0.3333, 0.3333, 0.473], ["Si", 0.5, 0.6667, 0.473], ["Si", 0.5, 0.1667, 0.473], ["Si", 0.6667, 0.5, 0.473], ["Si", 0.8333, 0.8333, 0.473], ["Si", 0.6667, 1.0, 0.473], ["Si", 0.8333, 0.3333, 0.473], ["Si", 0.0, 0.6667, 0.473], ["Si", 0.0, 0.1667, 0.473], ["C", 0.1667, 0.6667, 0.4597], ["C", 0.3333, 0.0, 0.4597], ["C", 0.1667, 0.1667, 0.4597], ["C", 0.3333, 0.5, 0.4597], ["C", 0.5, 0.8333, 0.4597], ["C", 0.5, 0.3333, 0.4597], ["C", 0.6667, 0.6667, 0.4597], ["C", 0.8333, 0.0, 0.4597], ["C", 0.6667, 0.1667, 0.4597], ["C", 0.8333, 0.5, 0.4597], ["C", 0.0, 0.8333, 0.4597], ["C", 0.0, 0.3333, 0.4597], ["Si", 0.1667, 0.6667, 0.4198], ["Si", 0.3333, 0.0, 0.4198], ["Si", 0.1667, 0.1667, 0.4198], ["Si", 0.3333, 0.5, 0.4198], ["Si", 0.5, 0.8333, 0.4198], ["Si", 0.5, 0.3333, 0.4198], ["Si", 0.6667, 0.6667, 0.4198], ["Si", 0.8333, 0.0, 0.4198], ["Si", 0.6667, 0.1667, 0.4198], ["Si", 0.8333, 0.5, 0.4198], ["Si", 0.0, 0.8333, 0.4198], ["Si", 0.0, 0.3333, 0.4198], ["C", 1.0, 0.5, 0.4066], ["C", 0.1667, 0.8333, 0.4066], ["C", 0.0, 0.0, 0.4066], ["C", 0.1667, 0.3333, 0.4066], ["C", 0.3333, 0.6667, 0.4066], ["C", 0.3333, 0.1667, 0.4066], ["C", 0.5, 0.5, 0.4066], ["C", 0.6667, 0.8333, 0.4066], ["C", 0.5, 1.0, 0.4066], ["C", 0.6667, 0.3333, 0.4066], ["C", 0.8333, 0.6667, 0.4066], ["C", 0.8333, 0.1667, 0.4066], ["Si", 1.0, 0.5, 0.3665], ["Si", 0.1667, 0.8333, 0.3665], ["Si", 0.0, 0.0, 0.3665], ["Si", 0.1667, 0.3333, 0.3665], ["Si", 0.3333, 0.6667, 0.3665], ["Si", 0.3333, 0.1667, 0.3665], ["Si", 0.5, 0.5, 0.3665], ["Si", 0.6667, 0.8333, 0.3665], ["Si", 0.5, 1.0, 0.3665], ["Si", 0.6667, 0.3333, 0.3665], ["Si", 0.8333, 0.6667, 0.3665], ["Si", 0.8333, 0.1667, 0.3665], ["C", 0.1667, 0.6667, 0.3532], ["C", 0.3333, 0.0, 0.3532], ["C", 0.1667, 0.1667, 0.3532], ["C", 0.3333, 0.5, 0.3532], ["C", 0.5, 0.8333, 0.3532], ["C", 0.5, 0.3333, 0.3532], ["C", 0.6667, 0.6667, 0.3532], ["C", 0.8333, 0.0, 0.3532], ["C", 0.6667, 0.1667, 0.3532], ["C", 0.8333, 0.5, 0.3532], ["C", 0.0, 0.8333, 0.3532], ["C", 0.0, 0.3333, 0.3532], ["H", 0.1667, 0.6667, 0.3306], ["H", 0.3333, 0.0, 0.3306], ["H", 0.1667, 0.1667, 0.3306], ["H", 0.3333, 0.5, 0.3306], ["H", 0.5, 0.8333, 0.3306], ["H", 0.5, 0.3333, 0.3306], ["H", 0.6667, 0.6667, 0.3306], ["H", 0.8333, 0.0, 0.3306], ["H", 0.6667, 0.1667, 0.3306], ["H", 0.8333, 0.5, 0.3306], ["H", 0.0, 0.8333, 0.3306], ["H", 0.0, 0.3333, 0.3306], ["Si", 0.0031, 0.5005, 0.0006], ["Si", 0.168, 0.832, 0.9998], ["Si", 0.005, 0.0033, 0.9987], ["Si", 0.1716, 0.3363, 0.999], ["Si", 0.3354, 0.6661, 0.9986], ["Si", 0.3356, 0.1698, 0.9995], ["Si", 0.5043, 0.5024, 0.999], ["Si", 0.6717, 0.8439, 0.9975], ["Si", 0.5051, 0.0035, 0.9996], ["Si", 0.6674, 0.3323, 0.0003], ["Si", 0.836, 0.6653, 0.9989], ["Si", 0.8383, 0.1717, 0.0019], ["C", 0.1697, 0.668, 0.0136], ["C", 0.3357, 0.0005, 0.0125], ["C", 0.1688, 0.1689, 0.0133], ["C", 0.3376, 0.5018, 0.0131], ["C", 0.5022, 0.8346, 0.0125], ["C", 0.5019, 0.3353, 0.0136], ["C", 0.6717, 0.6735, 0.0114], ["C", 0.838, 0.0026, 0.0133], ["C", 0.6687, 0.1681, 0.0146], ["C", 0.8352, 0.5006, 0.0136], ["C", 0.0013, 0.8333, 0.0127], ["C", 0.0051, 0.3363, 0.0139], ["Si", 0.1675, 0.6672, 0.053], ["Si", 0.3338, 0.9999, 0.0526], ["Si", 0.1669, 0.1673, 0.0528], ["Si", 0.3341, 0.5002, 0.0527], ["Si", 0.5004, 0.8332, 0.0524], ["Si", 0.4999, 0.3336, 0.0529], ["Si", 0.6677, 0.6686, 0.0521], ["Si", 0.8341, 0.9998, 0.0528], ["Si", 0.6666, 0.1669, 0.0535], ["Si", 0.8336, 0.5002, 0.0531], ["Si", 0.9998, 0.8331, 0.0526], ["Si", 0.0011, 0.3339, 0.0533], ["C", 0.1667, 0.5, 0.0664], ["C", 0.3333, 0.8333, 0.0664], ["C", 0.1667, 1.0, 0.0664], ["C", 0.3333, 0.3333, 0.0664], ["C", 0.5, 0.6667, 0.0664], ["C", 0.5, 0.1667, 0.0664], ["C", 0.6667, 0.5, 0.0664], ["C", 0.8333, 0.8333, 0.0664], ["C", 0.6667, 1.0, 0.0664], ["C", 0.8333, 0.3333, 0.0664], ["C", 0.0, 0.6667, 0.0664], ["C", 0.0, 0.1667, 0.0664], ["Si", 0.1667, 0.5, 0.1065], ["Si", 0.3333, 0.8333, 0.1065], ["Si", 0.1667, 1.0, 0.1065], ["Si", 0.3333, 0.3333, 0.1065], ["Si", 0.5, 0.6667, 0.1065], ["Si", 0.5, 0.1667, 0.1065], ["Si", 0.6667, 0.5, 0.1065], ["Si", 0.8333, 0.8333, 0.1065], ["Si", 0.6667, 1.0, 0.1065], ["Si", 0.8333, 0.3333, 0.1065], ["Si", 0.0, 0.6667, 0.1065], ["Si", 0.0, 0.1667, 0.1065], ["C", 0.1667, 0.6667, 0.1198], ["C", 0.3333, 0.0, 0.1198], ["C", 0.1667, 0.1667, 0.1198], ["C", 0.3333, 0.5, 0.1198], ["C", 0.5, 0.8333, 0.1198], ["C", 0.5, 0.3333, 0.1198], ["C", 0.6667, 0.6667, 0.1198], ["C", 0.8333, 0.0, 0.1198], ["C", 0.6667, 0.1667, 0.1198], ["C", 0.8333, 0.5, 0.1198], ["C", 0.0, 0.8333, 0.1198], ["C", 0.0, 0.3333, 0.1198], ["Si", 0.1667, 0.6667, 0.1597], ["Si", 0.3333, 0.0, 0.1597], ["Si", 0.1667, 0.1667, 0.1597], ["Si", 0.3333, 0.5, 0.1597], ["Si", 0.5, 0.8333, 0.1597], ["Si", 0.5, 0.3333, 0.1597], ["Si", 0.6667, 0.6667, 0.1597], ["Si", 0.8333, 0.0, 0.1597], ["Si", 0.6667, 0.1667, 0.1597], ["Si", 0.8333, 0.5, 0.1597], ["Si", 0.0, 0.8333, 0.1597], ["Si", 0.0, 0.3333, 0.1597], ["C", 1.0, 0.5, 0.1729], ["C", 0.1667, 0.8333, 0.1729], ["C", 0.0, 0.0, 0.1729], ["C", 0.1667, 0.3333, 0.1729], ["C", 0.3333, 0.6667, 0.1729], ["C", 0.3333, 0.1667, 0.1729], ["C", 0.5, 0.5, 0.1729], ["C", 0.6667, 0.8333, 0.1729], ["C", 0.5, 1.0, 0.1729], ["C", 0.6667, 0.3333, 0.1729], ["C", 0.8333, 0.6667, 0.1729], ["C", 0.8333, 0.1667, 0.1729], ["Si", 1.0, 0.5, 0.213], ["Si", 0.1667, 0.8333, 0.213], ["Si", 0.0, 0.0, 0.213], ["Si", 0.1667, 0.3333, 0.213], ["Si", 0.3333, 0.6667, 0.213], ["Si", 0.3333, 0.1667, 0.213], ["Si", 0.5, 0.5, 0.213], ["Si", 0.6667, 0.8333, 0.213], ["Si", 0.5, 1.0, 0.213], ["Si", 0.6667, 0.3333, 0.213], ["Si", 0.8333, 0.6667, 0.213], ["Si", 0.8333, 0.1667, 0.213], ["C", 0.1667, 0.6667, 0.2263], ["C", 0.3333, 0.0, 0.2263], ["C", 0.1667, 0.1667, 0.2263], ["C", 0.3333, 0.5, 0.2263], ["C", 0.5, 0.8333, 0.2263], ["C", 0.5, 0.3333, 0.2263], ["C", 0.6667, 0.6667, 0.2263], ["C", 0.8333, 0.0, 0.2263], ["C", 0.6667, 0.1667, 0.2263], ["C", 0.8333, 0.5, 0.2263], ["C", 0.0, 0.8333, 0.2263], ["C", 0.0, 0.3333, 0.2263], ["H", 0.1667, 0.6667, 0.2489], ["H", 0.3333, 0.0, 0.2489], ["H", 0.1667, 0.1667, 0.2489], ["H", 0.3333, 0.5, 0.2489], ["H", 0.5, 0.8333, 0.2489], ["H", 0.5, 0.3333, 0.2489], ["H", 0.6667, 0.6667, 0.2489], ["H", 0.8333, 0.0, 0.2489], ["H", 0.6667, 0.1667, 0.2489], ["H", 0.8333, 0.5, 0.2489], ["H", 0.0, 0.8333, 0.2489], ["H", 0.0, 0.3333, 0.2489], ["O", 0.1728, 0.3401, 0.965], ["Si", 0.6852, 0.0377, 0.952], ["O", 0.2057, 0.1989, 0.6617], ["O", 0.1138, 0.6874, 0.7199], ["O", 0.4626, 0.4858, 0.6174], ["O", 0.5858, 0.204, 0.8249], ["O", 0.8834, 0.9689, 0.7183], ["O", 0.6812, 0.8862, 0.9632], ["O", 0.5441, 0.5949, 0.8666], ["O", 0.4666, 0.631, 0.7663], ["O", 0.0174, 0.8713, 0.8033], ["O", 0.0113, 0.824, 0.9203], ["Sn", 0.8319, 0.2955, 0.9035], ["Sn", 0.0118, 0.6487, 0.9385], ["O", 0.64, 0.0038, 0.8514], ["O", 0.3638, 0.2506, 0.8052], ["O", 0.06, 0.1413, 0.8095], ["O", 0.3686, 0.5142, 0.9126], ["Si", 0.7511, 0.2517, 0.6335], ["Si", 0.5673, 0.5777, 0.8338], ["O", 0.7695, 0.1288, 0.6921], ["Si", 0.898, 0.2554, 0.711], ["O", 0.7012, 0.3419, 0.613], ["Sn", 0.795, 0.3053, 0.782], ["O", 0.5335, 0.0165, 0.9654], ["O", 0.1499, 0.4484, 0.8146], ["Si", 0.4889, 0.2843, 0.8278], ["Sn", 0.2282, 0.3006, 0.8272], ["Si", 0.6821, 0.5936, 0.7008], ["O", 0.2976, 0.9246, 0.7458], ["O", 0.6788, 0.8342, 0.6162], ["O", 0.3243, 0.0056, 0.9171], ["Si", 0.254, 0.7564, 0.7404], ["O", 0.7022, 0.7174, 0.8195], ["O", 0.3447, 0.7005, 0.6158], ["O", 0.2068, 0.6653, 0.7697], ["O", 0.6406, 0.903, 0.7449], ["O", 0.7116, 0.0938, 0.9198], ["O", 0.8958, 0.342, 0.6524], ["Sn", 0.3291, 0.6241, 0.7951], ["O", 0.835, 0.6441, 0.9636], ["O", 0.8748, 0.977, 0.774], ["O", 0.1949, 0.0415, 0.7101], ["O", 0.6707, 0.6869, 0.914], ["Si", 0.0446, 0.4926, 0.6474], ["O", 0.4403, 0.7934, 0.8181], ["O", 0.5217, 0.3729, 0.9103], ["O", 0.1405, 0.2825, 0.8646], ["O", 0.9812, 0.9248, 0.6645], ["O", 0.5162, 0.9177, 0.6731], ["Si", 0.5107, 0.6386, 0.8976], ["Si", 0.8139, 0.0037, 0.7451], ["O", 0.8274, 0.1689, 0.9678], ["Si", 0.5886, 0.1181, 0.8542], ["O", 0.0492, 0.2681, 0.7011], ["O", 0.9278, 0.0296, 0.8888], ["Si", 0.0733, 0.1904, 0.8935], ["Sn", 0.8615, 0.8253, 0.8959], ["O", 0.4059, 0.5119, 0.8201], ["O", 0.0312, 0.5252, 0.614], ["O", 0.9986, 0.9853, 0.6132], ["Sn", 0.1708, 0.0115, 0.6387], ["Sn", 0.2098, 0.4946, 0.9373], ["O", 0.9317, 0.5545, 0.8169], ["Si", 0.5611, 0.2845, 0.7277], ["O", 0.5174, 0.5072, 0.9651], ["Sn", 0.3787, 0.8711, 0.6405], ["O", 0.8396, 0.6708, 0.6144], ["Si", 0.5241, 0.7323, 0.7386], ["Si", 0.2617, 0.0549, 0.7413], ["O", 0.6641, 0.3287, 0.9664], ["Sn", 0.0554, 0.0875, 0.695], ["Sn", 0.8059, 0.7935, 0.641], ["O", 0.1934, 0.1605, 0.9091], ["O", 0.6156, 0.4555, 0.8285], ["O", 0.0283, 0.6047, 0.6685], ["O", 0.8968, 0.725, 0.8656], ["O", 0.1472, 0.0557, 0.7634], ["O", 0.9108, 0.4134, 0.7111], ["O", 0.3307, 0.1657, 0.9657], ["O", 0.6353, 0.229, 0.8814], ["O", 0.8501, 0.6298, 0.7064], ["O", 0.1565, 0.8271, 0.9649], ["Sn", 0.8806, 0.7051, 0.8247], ["O", 0.0132, 0.0031, 0.9646], ["O", 0.4129, 0.0149, 0.8623], ["Sn", 0.4219, 0.8283, 0.8582], ["O", 0.5022, 0.0131, 0.6117], ["O", 0.5856, 0.4185, 0.7068], ["O", 0.3295, 0.6585, 0.9648], ["O", 0.1787, 0.8509, 0.6131], ["O", 0.6094, 0.6707, 0.7192], ["O", 0.2074, 0.6941, 0.8577], ["Sn", 0.1763, 0.0144, 0.9409], ["Sn", 0.4156, 0.1795, 0.8944], ["O", 0.2827, 0.953, 0.6627], ["O", 0.9015, 0.3514, 0.864], ["O", 0.5519, 0.1512, 0.7088], ["O", 0.1293, 0.3085, 0.6108], ["O", 0.0129, 0.5024, 0.9664], ["O", 0.4068, 0.2127, 0.7436], ["O", 0.4955, 0.78, 0.8924], ["O", 0.3851, 0.7404, 0.7255], ["O", 0.027, 0.293, 0.9127], ["O", 0.8557, 0.1803, 0.7434], ["Si", 0.6045, 0.0857, 0.6837], ["O", 0.3184, 0.1718, 0.6133], ["Sn", 0.0535, 0.5137, 0.844], ["Sn", 0.6505, 0.4713, 0.9411], ["Sn", 0.2782, 0.3802, 0.6395], ["O", 0.6202, 0.1794, 0.6555], ["O", 0.6849, 0.3409, 0.7521], ["O", 0.6793, 0.6442, 0.6683], ["O", 0.393, 0.2547, 0.8568], ["Si", 0.9735, 0.584, 0.7017], ["O", 0.1929, 0.4923, 0.6561], ["Si", 0.0283, 0.012, 0.7882], ["O", 0.1316, 0.5971, 0.9152], ["O", 0.8287, 0.4749, 0.9195], ["O", 0.8025, 0.1606, 0.6131]]}, "structure_after_r2scan": {"lattice_angstrom": [[9.228, 5.328, 0.0], [-9.228, 5.328, 0.0], [0.0, 0.0, 47.288]], "sites_fractional": [["Si", 0.0049, 0.5028, 0.5805], ["Si", 0.1656, 0.8337, 0.5785], ["Si", 0.9997, 0.998, 0.5788], ["Si", 0.1574, 0.327, 0.5776], ["Si", 0.3341, 0.6722, 0.5812], ["Si", 0.3305, 0.1658, 0.5796], ["Si", 0.4899, 0.4943, 0.5825], ["Si", 0.6677, 0.8316, 0.5817], ["Si", 0.4985, 0.0008, 0.5783], ["Si", 0.6714, 0.3336, 0.5796], ["Si", 0.8331, 0.6651, 0.5801], ["Si", 0.8264, 0.1624, 0.579], ["C", 0.1676, 0.6675, 0.5661], ["C", 0.331, 0.0002, 0.5653], ["C", 0.1647, 0.1642, 0.5649], ["C", 0.3281, 0.4995, 0.5674], ["C", 0.502, 0.8329, 0.5667], ["C", 0.5004, 0.3333, 0.5679], ["C", 0.6612, 0.6613, 0.568], ["C", 0.8315, 0.9976, 0.5667], ["C", 0.6635, 0.1658, 0.5649], ["C", 0.836, 0.5008, 0.5666], ["C", 0.9973, 0.8304, 0.5655], ["C", 0.993, 0.3313, 0.5658], ["Si", 0.1672, 0.6669, 0.5265], ["Si", 0.3332, 0.0007, 0.5261], ["Si", 0.1666, 0.166, 0.5259], ["Si", 0.3333, 0.501, 0.527], ["Si", 0.501, 0.8332, 0.5268], ["Si", 0.5005, 0.3339, 0.5272], ["Si", 0.6653, 0.6655, 0.5274], ["Si", 0.833, 0.9996, 0.5267], ["Si", 0.6664, 0.1669, 0.5259], ["Si", 0.8347, 0.5007, 0.5267], ["Si", 0.9998, 0.8329, 0.5262], ["Si", 0.9986, 0.3334, 0.5263], ["C", 0.1667, 0.5, 0.5131], ["C", 0.3333, 0.8333, 0.5131], ["C", 0.1667, 1.0, 0.5131], ["C", 0.3333, 0.3333, 0.5131], ["C", 0.5, 0.6667, 0.5131], ["C", 0.5, 0.1667, 0.5131], ["C", 0.6667, 0.5, 0.5131], ["C", 0.8333, 0.8333, 0.5131], ["C", 0.6667, 1.0, 0.5131], ["C", 0.8333, 0.3333, 0.5131], ["C", 0.0, 0.6667, 0.5131], ["C", 0.0, 0.1667, 0.5131], ["Si", 0.1667, 0.5, 0.473], ["Si", 0.3333, 0.8333, 0.473], ["Si", 0.1667, 1.0, 0.473], ["Si", 0.3333, 0.3333, 0.473], ["Si", 0.5, 0.6667, 0.473], ["Si", 0.5, 0.1667, 0.473], ["Si", 0.6667, 0.5, 0.473], ["Si", 0.8333, 0.8333, 0.473], ["Si", 0.6667, 1.0, 0.473], ["Si", 0.8333, 0.3333, 0.473], ["Si", 0.0, 0.6667, 0.473], ["Si", 0.0, 0.1667, 0.473], ["C", 0.1667, 0.6667, 0.4597], ["C", 0.3333, 0.0, 0.4597], ["C", 0.1667, 0.1667, 0.4597], ["C", 0.3333, 0.5, 0.4597], ["C", 0.5, 0.8333, 0.4597], ["C", 0.5, 0.3333, 0.4597], ["C", 0.6667, 0.6667, 0.4597], ["C", 0.8333, 0.0, 0.4597], ["C", 0.6667, 0.1667, 0.4597], ["C", 0.8333, 0.5, 0.4597], ["C", 0.0, 0.8333, 0.4597], ["C", 0.0, 0.3333, 0.4597], ["Si", 0.1667, 0.6667, 0.4198], ["Si", 0.3333, 0.0, 0.4198], ["Si", 0.1667, 0.1667, 0.4198], ["Si", 0.3333, 0.5, 0.4198], ["Si", 0.5, 0.8333, 0.4198], ["Si", 0.5, 0.3333, 0.4198], ["Si", 0.6667, 0.6667, 0.4198], ["Si", 0.8333, 0.0, 0.4198], ["Si", 0.6667, 0.1667, 0.4198], ["Si", 0.8333, 0.5, 0.4198], ["Si", 0.0, 0.8333, 0.4198], ["Si", 0.0, 0.3333, 0.4198], ["C", 1.0, 0.5, 0.4066], ["C", 0.1667, 0.8333, 0.4066], ["C", 0.0, 0.0, 0.4066], ["C", 0.1667, 0.3333, 0.4066], ["C", 0.3333, 0.6667, 0.4066], ["C", 0.3333, 0.1667, 0.4066], ["C", 0.5, 0.5, 0.4066], ["C", 0.6667, 0.8333, 0.4066], ["C", 0.5, 1.0, 0.4066], ["C", 0.6667, 0.3333, 0.4066], ["C", 0.8333, 0.6667, 0.4066], ["C", 0.8333, 0.1667, 0.4066], ["Si", 1.0, 0.5, 0.3665], ["Si", 0.1667, 0.8333, 0.3665], ["Si", 0.0, 0.0, 0.3665], ["Si", 0.1667, 0.3333, 0.3665], ["Si", 0.3333, 0.6667, 0.3665], ["Si", 0.3333, 0.1667, 0.3665], ["Si", 0.5, 0.5, 0.3665], ["Si", 0.6667, 0.8333, 0.3665], ["Si", 0.5, 1.0, 0.3665], ["Si", 0.6667, 0.3333, 0.3665], ["Si", 0.8333, 0.6667, 0.3665], ["Si", 0.8333, 0.1667, 0.3665], ["C", 0.1667, 0.6667, 0.3532], ["C", 0.3333, 0.0, 0.3532], ["C", 0.1667, 0.1667, 0.3532], ["C", 0.3333, 0.5, 0.3532], ["C", 0.5, 0.8333, 0.3532], ["C", 0.5, 0.3333, 0.3532], ["C", 0.6667, 0.6667, 0.3532], ["C", 0.8333, 0.0, 0.3532], ["C", 0.6667, 0.1667, 0.3532], ["C", 0.8333, 0.5, 0.3532], ["C", 0.0, 0.8333, 0.3532], ["C", 0.0, 0.3333, 0.3532], ["H", 0.1667, 0.6667, 0.3306], ["H", 0.3333, 0.0, 0.3306], ["H", 0.1667, 0.1667, 0.3306], ["H", 0.3333, 0.5, 0.3306], ["H", 0.5, 0.8333, 0.3306], ["H", 0.5, 0.3333, 0.3306], ["H", 0.6667, 0.6667, 0.3306], ["H", 0.8333, 0.0, 0.3306], ["H", 0.6667, 0.1667, 0.3306], ["H", 0.8333, 0.5, 0.3306], ["H", 0.0, 0.8333, 0.3306], ["H", 0.0, 0.3333, 0.3306], ["Si", 0.0025, 0.5005, 0.0006], ["Si", 0.1672, 0.8321, 0.9997], ["Si", 0.0035, 0.0026, 0.999], ["Si", 0.1706, 0.3362, 0.9988], ["Si", 0.3349, 0.6661, 0.9983], ["Si", 0.3347, 0.1692, 0.9995], ["Si", 0.5035, 0.5018, 0.9988], ["Si", 0.6709, 0.844, 0.9971], ["Si", 0.5044, 0.0039, 0.9997], ["Si", 0.6677, 0.3326, 0.0006], ["Si", 0.835, 0.6646, 0.9989], ["Si", 0.8377, 0.1716, 0.0017], ["C", 0.1685, 0.667, 0.0135], ["C", 0.3343, 0.9991, 0.0126], ["C", 0.1669, 0.1679, 0.0134], ["C", 0.3359, 0.5002, 0.0131], ["C", 0.5004, 0.8331, 0.0124], ["C", 0.4999, 0.3335, 0.0137], ["C", 0.6696, 0.6724, 0.0112], ["C", 0.8359, 0.0014, 0.0133], ["C", 0.6675, 0.1671, 0.0147], ["C", 0.834, 0.4994, 0.0139], ["C", 0.9995, 0.8319, 0.0129], ["C", 0.0035, 0.335, 0.0138], ["Si", 0.1678, 0.6675, 0.053], ["Si", 0.334, 0.0002, 0.0527], ["Si", 0.1672, 0.1677, 0.0528], ["Si", 0.3343, 0.5004, 0.0527], ["Si", 0.5005, 0.8334, 0.0524], ["Si", 0.5, 0.3337, 0.053], ["Si", 0.6678, 0.669, 0.0521], ["Si", 0.8341, 1.0, 0.0529], ["Si", 0.667, 0.1672, 0.0536], ["Si", 0.834, 0.5005, 0.0532], ["Si", 0.9999, 0.8332, 0.0528], ["Si", 0.0013, 0.334, 0.0533], ["C", 0.1667, 0.5, 0.0664], ["C", 0.3333, 0.8333, 0.0664], ["C", 0.1667, 1.0, 0.0664], ["C", 0.3333, 0.3333, 0.0664], ["C", 0.5, 0.6667, 0.0664], ["C", 0.5, 0.1667, 0.0664], ["C", 0.6667, 0.5, 0.0664], ["C", 0.8333, 0.8333, 0.0664], ["C", 0.6667, 1.0, 0.0664], ["C", 0.8333, 0.3333, 0.0664], ["C", 0.0, 0.6667, 0.0664], ["C", 0.0, 0.1667, 0.0664], ["Si", 0.1667, 0.5, 0.1065], ["Si", 0.3333, 0.8333, 0.1065], ["Si", 0.1667, 1.0, 0.1065], ["Si", 0.3333, 0.3333, 0.1065], ["Si", 0.5, 0.6667, 0.1065], ["Si", 0.5, 0.1667, 0.1065], ["Si", 0.6667, 0.5, 0.1065], ["Si", 0.8333, 0.8333, 0.1065], ["Si", 0.6667, 1.0, 0.1065], ["Si", 0.8333, 0.3333, 0.1065], ["Si", 0.0, 0.6667, 0.1065], ["Si", 0.0, 0.1667, 0.1065], ["C", 0.1667, 0.6667, 0.1198], ["C", 0.3333, 0.0, 0.1198], ["C", 0.1667, 0.1667, 0.1198], ["C", 0.3333, 0.5, 0.1198], ["C", 0.5, 0.8333, 0.1198], ["C", 0.5, 0.3333, 0.1198], ["C", 0.6667, 0.6667, 0.1198], ["C", 0.8333, 0.0, 0.1198], ["C", 0.6667, 0.1667, 0.1198], ["C", 0.8333, 0.5, 0.1198], ["C", 0.0, 0.8333, 0.1198], ["C", 0.0, 0.3333, 0.1198], ["Si", 0.1667, 0.6667, 0.1597], ["Si", 0.3333, 0.0, 0.1597], ["Si", 0.1667, 0.1667, 0.1597], ["Si", 0.3333, 0.5, 0.1597], ["Si", 0.5, 0.8333, 0.1597], ["Si", 0.5, 0.3333, 0.1597], ["Si", 0.6667, 0.6667, 0.1597], ["Si", 0.8333, 0.0, 0.1597], ["Si", 0.6667, 0.1667, 0.1597], ["Si", 0.8333, 0.5, 0.1597], ["Si", 0.0, 0.8333, 0.1597], ["Si", 0.0, 0.3333, 0.1597], ["C", 1.0, 0.5, 0.1729], ["C", 0.1667, 0.8333, 0.1729], ["C", 0.0, 0.0, 0.1729], ["C", 0.1667, 0.3333, 0.1729], ["C", 0.3333, 0.6667, 0.1729], ["C", 0.3333, 0.1667, 0.1729], ["C", 0.5, 0.5, 0.1729], ["C", 0.6667, 0.8333, 0.1729], ["C", 0.5, 1.0, 0.1729], ["C", 0.6667, 0.3333, 0.1729], ["C", 0.8333, 0.6667, 0.1729], ["C", 0.8333, 0.1667, 0.1729], ["Si", 1.0, 0.5, 0.213], ["Si", 0.1667, 0.8333, 0.213], ["Si", 0.0, 0.0, 0.213], ["Si", 0.1667, 0.3333, 0.213], ["Si", 0.3333, 0.6667, 0.213], ["Si", 0.3333, 0.1667, 0.213], ["Si", 0.5, 0.5, 0.213], ["Si", 0.6667, 0.8333, 0.213], ["Si", 0.5, 1.0, 0.213], ["Si", 0.6667, 0.3333, 0.213], ["Si", 0.8333, 0.6667, 0.213], ["Si", 0.8333, 0.1667, 0.213], ["C", 0.1667, 0.6667, 0.2263], ["C", 0.3333, 0.0, 0.2263], ["C", 0.1667, 0.1667, 0.2263], ["C", 0.3333, 0.5, 0.2263], ["C", 0.5, 0.8333, 0.2263], ["C", 0.5, 0.3333, 0.2263], ["C", 0.6667, 0.6667, 0.2263], ["C", 0.8333, 0.0, 0.2263], ["C", 0.6667, 0.1667, 0.2263], ["C", 0.8333, 0.5, 0.2263], ["C", 0.0, 0.8333, 0.2263], ["C", 0.0, 0.3333, 0.2263], ["H", 0.1667, 0.6667, 0.2489], ["H", 0.3333, 0.0, 0.2489], ["H", 0.1667, 0.1667, 0.2489], ["H", 0.3333, 0.5, 0.2489], ["H", 0.5, 0.8333, 0.2489], ["H", 0.5, 0.3333, 0.2489], ["H", 0.6667, 0.6667, 0.2489], ["H", 0.8333, 0.0, 0.2489], ["H", 0.6667, 0.1667, 0.2489], ["H", 0.8333, 0.5, 0.2489], ["H", 0.0, 0.8333, 0.2489], ["H", 0.0, 0.3333, 0.2489], ["O", 0.1692, 0.3395, 0.9647], ["Si", 0.6832, 0.0393, 0.9516], ["O", 0.1939, 0.1799, 0.6622], ["O", 0.0959, 0.6556, 0.7221], ["O", 0.4611, 0.4793, 0.6173], ["O", 0.5535, 0.1592, 0.8231], ["O", 0.8664, 0.9413, 0.7175], ["O", 0.6792, 0.8865, 0.9627], ["O", 0.5338, 0.5363, 0.8674], ["O", 0.4544, 0.5985, 0.7656], ["O", 0.0138, 0.9239, 0.8152], ["O", 0.0022, 0.8217, 0.9214], ["Sn", 0.8356, 0.3007, 0.9022], ["Sn", 0.0063, 0.6478, 0.9391], ["O", 0.666, 0.0073, 0.8482], ["O", 0.3263, 0.2128, 0.8077], ["O", 0.0612, 0.1778, 0.7962], ["O", 0.364, 0.5146, 0.9117], ["Si", 0.7479, 0.2405, 0.6335], ["Si", 0.5587, 0.5367, 0.8338], ["O", 0.757, 0.1032, 0.6917], ["Si", 0.8835, 0.2276, 0.711], ["O", 0.7004, 0.3342, 0.6135], ["Sn", 0.7772, 0.2682, 0.7788], ["O", 0.5316, 0.0156, 0.9656], ["O", 0.1483, 0.4517, 0.8159], ["Si", 0.4588, 0.241, 0.828], ["Sn", 0.2052, 0.291, 0.825], ["Si", 0.669, 0.5633, 0.7], ["O", 0.293, 0.8999, 0.7438], ["O", 0.6739, 0.8264, 0.6165], ["O", 0.3144, 0.9908, 0.9184], ["Si", 0.2448, 0.7299, 0.7401], ["O", 0.6914, 0.683, 0.8209], ["O", 0.3395, 0.6898, 0.6157], ["O", 0.2077, 0.6516, 0.7706], ["O", 0.6237, 0.8689, 0.7451], ["O", 0.7045, 0.1006, 0.9198], ["O", 0.8926, 0.3253, 0.6527], ["Sn", 0.3325, 0.6125, 0.7952], ["O", 0.8319, 0.6407, 0.9641], ["O", 0.8618, 0.9486, 0.7734], ["O", 0.1682, 0.0033, 0.7104], ["O", 0.6651, 0.6471, 0.9159], ["Si", 0.0428, 0.4748, 0.6476], ["O", 0.4509, 0.7902, 0.8155], ["O", 0.5075, 0.3415, 0.9132], ["O", 0.1167, 0.2442, 0.8624], ["O", 0.9669, 0.9031, 0.6638], ["O", 0.505, 0.8981, 0.6717], ["Si", 0.5153, 0.6069, 0.8963], ["Si", 0.7962, 0.9717, 0.7446], ["O", 0.8259, 0.1676, 0.9676], ["Si", 0.594, 0.1043, 0.8527], ["O", 0.0362, 0.2401, 0.7031], ["O", 0.9054, 0.0231, 0.8927], ["Si", 0.0614, 0.178, 0.8939], ["Sn", 0.8437, 0.8211, 0.8992], ["O", 0.3992, 0.4929, 0.8207], ["O", 0.0288, 0.5145, 0.6147], ["O", 0.9977, 0.9826, 0.6131], ["Sn", 0.1624, 0.9989, 0.638], ["Sn", 0.2063, 0.4933, 0.9368], ["O", 0.982, 0.6123, 0.8213], ["Si", 0.5395, 0.2527, 0.7264], ["O", 0.5128, 0.5001, 0.965], ["Sn", 0.3677, 0.8581, 0.6394], ["O", 0.8372, 0.6626, 0.6144], ["Si", 0.5092, 0.6988, 0.7377], ["Si", 0.2438, 0.0209, 0.7407], ["O", 0.6627, 0.326, 0.9668], ["Sn", 0.0398, 0.061, 0.6944], ["Sn", 0.7895, 0.7721, 0.6411], ["O", 0.1782, 0.1509, 0.9102], ["O", 0.5911, 0.4087, 0.8258], ["O", 0.025, 0.5834, 0.6697], ["O", 0.8833, 0.7254, 0.869], ["O", 0.1303, 0.0047, 0.765], ["O", 0.897, 0.3854, 0.7118], ["O", 0.3257, 0.1613, 0.9658], ["O", 0.6457, 0.2275, 0.8779], ["O", 0.8356, 0.5985, 0.7063], ["O", 0.1535, 0.8254, 0.965], ["Sn", 0.892, 0.7292, 0.8284], ["O", 0.0079, 0.9999, 0.965], ["O", 0.433, 0.9868, 0.8664], ["Sn", 0.4636, 0.8178, 0.8564], ["O", 0.4967, 0.0055, 0.6121], ["O", 0.569, 0.3885, 0.7057], ["O", 0.328, 0.6555, 0.9645], ["O", 0.1738, 0.8416, 0.6129], ["O", 0.5966, 0.6398, 0.7187], ["O", 0.2618, 0.6595, 0.8636], ["Sn", 0.1706, 0.0137, 0.9407], ["Sn", 0.4288, 0.1552, 0.8947], ["O", 0.2761, 0.9432, 0.6622], ["O", 0.9158, 0.3733, 0.8642], ["O", 0.5338, 0.121, 0.7079], ["O", 0.1275, 0.3022, 0.6109], ["O", 0.01, 0.5012, 0.9664], ["O", 0.3839, 0.1833, 0.742], ["O", 0.5618, 0.7727, 0.8874], ["O", 0.3701, 0.7063, 0.7247], ["O", 0.0262, 0.2943, 0.9114], ["O", 0.8326, 0.148, 0.7434], ["Si", 0.5937, 0.0642, 0.6826], ["O", 0.3142, 0.1671, 0.614], ["Sn", 0.0767, 0.5361, 0.8465], ["Sn", 0.6464, 0.4642, 0.9409], ["Sn", 0.2768, 0.3625, 0.6392], ["O", 0.6177, 0.1674, 0.6557], ["O", 0.6611, 0.304, 0.7511], ["O", 0.6676, 0.6172, 0.6677], ["O", 0.3808, 0.2113, 0.8586], ["Si", 0.962, 0.5564, 0.7021], ["O", 0.1902, 0.4734, 0.6565], ["Si", 0.0225, 0.0161, 0.7873], ["O", 0.1261, 0.5966, 0.9156], ["O", 0.8254, 0.4719, 0.9197], ["O", 0.7981, 0.15, 0.6129]]}, "definitions": "The barrier for holes is the channel's valence edge less the insulator's, and that for electrons is the insulator's conduction edge less the channel's. By our own rule, the glass's valence edge passes over one filled level for every 20 anions, which in oxides usually puts it 0.2 to 0.7 eV under the highest, and with nitrogen can put it further. Its conduction edge passes over up to as many empty levels that are spread over fewer than ten atoms.", "notes_on_the_results": {"why_null": "Most of this design's stacks have no gap, so charge can cross their interfaces and pin the line-up. The mean barriers are left null, as are those of each stack with no gap."}, "run_times": ["r²SCAN and HSE06 on the channel's crystal (8 atoms): 8 s on 16 vCPUs (Intel Xeon).", "melt, quench and vibrations of the glass with PET-MAD, 6 runs (114 atoms): 2,376 to 2,597 s each on 4 vCPUs (AMD EPYC).", "r²SCAN relaxation of the glass in the DFT code, 6 runs (114 atoms): 171 to 1,532 s each on 16 vCPUs (AMD EPYC, Intel Xeon).", "levels of the glass in the DFT code, once with HSE06 and twice with dielectric-dependent PBE0, 6 runs (114 atoms): 334 to 746 s each on 16 vCPUs (AMD EPYC, Intel Xeon).", "melt and quench of the insulator on the channel with PET-MAD, 10 runs (288 atoms): 1,012 to 2,187 s each on 16 vCPUs (AMD EPYC, Intel Xeon).", "r²SCAN relaxation of the stack in the DFT code, 10 runs (384 atoms): 265 to 891 s each on 16 vCPUs (AMD EPYC, Intel Xeon)."]}